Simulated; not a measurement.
{"formula": "BaIn2Ge2", "space_group": "P-3m1", "property": "orbital make-up of the electronic states", "method": {"name": "r²SCAN, with Löwdin's projections of the states", "program": "our DFT code", "known_error": "In our tests on 61 crystals, our DFT code and VASP agreed within 0.05 eV on a centre and 1 point on a share nine times in ten, but another choice of orbitals often changes a share by 10 to 60% of itself, and typically moves a centre by 0.1 eV, or by 0.3 for an early metal's d and 0.7 for a metal's p."}, "notes": ["Our DFT code projects the states on free atoms' orbitals, made orthogonal by Löwdin's method, and our own script averages over energy, so counts and shares are approximate.", "A shell's centre is the mean energy of the middle 80% of its filled states, over all its element's atoms, and its marks are the means around their 10% and 90% points. Its count includes its share of the bonds, so a formally empty shell has one too.", "Energies are from the Fermi level, and states are counted down to −17 eV. A shell may have gaps between its marks, so its centre is a mean and needn't be a level. Weight in a distant band can pull a mark far out, and the centre too.", "Densities of states are of both spins, and are converged to about 5%, except beside narrow peaks and in dips. Those at the Fermi level are averaged over about 0.1 eV, so beside a steep edge they take in its tail.", "The rest of the states lies in shells that aren't named, such as most elements' outer s, or in no orbital, as between the atoms. Most metals' empty p shells aren't projected on, so their neighbours' counts and shares take in part of that weight.", "The empty d shell of Ba is projected on for the shares, and not for the counts.", "The d shell of Ba is wide enough to take in part of the neighbours' states, so its weight at the Fermi level can be too high.", "These states are calculated without spin–orbit coupling, which would split Ba 5p and In 5p."], "structure": {"cell": {"a": 4.559, "c": 7.921}, "sites": [["Ba", "1a", 0, 0, 0], ["In", "2d", "1/3", "2/3", 0.3674], ["Ge", "2d", "1/3", "2/3", 0.7346]], "relaxed_in": "r²SCAN", "starting_structure": "a calculated one from the Alexandria database"}, "values": {"filled_shells": {"Ba 5p": {"electrons_per_atom": 5.9, "centre_eV": -13.89, "lower_mark_eV": -14.1, "upper_mark_eV": -13.3}, "In 5s": {"electrons_per_atom": 1.1, "centre_eV": -5.96, "lower_mark_eV": -9.8, "upper_mark_eV": -3.3}, "In 5p": {"electrons_per_atom": 1.8, "centre_eV": -3.96, "lower_mark_eV": -9.3, "upper_mark_eV": -1.2}, "Ge 4s": {"electrons_per_atom": 1.5, "centre_eV": -8.17, "lower_mark_eV": -10.3, "upper_mark_eV": -4.0}, "Ge 4p": {"electrons_per_atom": 3.3, "centre_eV": -2.4, "lower_mark_eV": -6.1, "upper_mark_eV": -0.7}}, "states_at_the_fermi_level_per_eV_per_atom": 0.074, "mean_states_per_eV_per_atom_in_ranges_from_the_fermi_level": {"−1.5 to 0 eV": 0.45, "−0.3 to 0 eV": 0.1, "0 to 0.3 eV": 0.069, "0 to 1.5 eV": 0.31}, "shares_at_the_fermi_level_percent": {"Ge 4p": 65, "In 5p": 13, "In 5s": 9, "Ba 5d": 7, "Ge 4s": 3, "the rest": 3}, "states_at_the_fermi_level_per_eV_per_atom_of_its_element": {"Ba 5d": 0.027, "In 5s": 0.016, "In 5p": 0.024, "Ge 4s": 0.006, "Ge 4p": 0.12}}, "ground_state": {"method": "r²SCAN", "program": "our DFT code", "energy_above_hull_meV_per_atom": 0, "magnetic_order": "none"}, "notes_on_the_results": {"notes": ["Within 1.5 eV of the Fermi level the density of states, per eV and atom and averaged over about 0.1 eV, is highest (0.74) at −1.15 eV. It stays above half of that from −2.83 to −0.63 eV, which reaches beyond those 1.5 eV. Within 1.5 eV of the Fermi level it is lowest (0.063) at +0.10 eV."]}, "run_times": {"this_property": ["Our DFT code, r²SCAN single point with density of states, 2 runs (5 atoms, 405 k-points, 2,601-point k-mesh for the density of states): 29 to 30 s each on 4 vCPUs (AMD EPYC).", "Of these, the runs added for the analysis of the shells (methods run: r²SCAN) used 1.9 vCPU-minutes.", "Of these, the runs added for the analysis of the Fermi level (methods run: r²SCAN) used 2.0 vCPU-minutes.", "A calculation may also rest on runs that weren't added for it."]}}